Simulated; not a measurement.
{"material": "amorphous Sc₂O₃", "defect": "holes trapped by the film itself, singly and as a closed-shell pair", "method": "These results are calculated by density functional theory, in the hybrid HSE06 unless a key names another functional. The film is modelled by 6 periodic cells, with no surface, which were chosen from 11 for a low energy and a wide gap. First the learned potential PET-MAD-S 1.6 quenched them from the melt at about 300 K/ps, with springs to keep hot anions from pairing. r²SCAN then aged each by keeping whichever of over 100 local disturbances lowered it, and r²SCAN+rVV10 relaxed it to zero stress. Plain r²SCAN then relaxed its atoms once more. Each site is one cell, with the deepest trap that was found in it at each charge. A pair can lie elsewhere than a single carrier, or switch several bonds, so U needn't be one trap's. Our plane-wave PAW DFT code relaxed each charge at fixed volume and spin, first in r²SCAN (500 eV) from distorted starts and from the neighbouring charges' structures, and then in HSE06 (450 eV) from the best of those, at Γ. Spin–orbit coupling and zero-point motion are left out. Charged cells have Kumagai and Oba's correction, and vertical levels that of Gake et al., both in our own code, with the film's dielectric constants from perturbation theory in r²SCAN, at Γ in one to three of its cells.", "known_error": "In our tests, mostly on vacancies, H and main-group guests in oxides and nitrides, a site's thermodynamic level in HSE06 moved by 0.05 eV in VASP at the same structures (root mean square), by 0.2 in a cell four times as large, and by 0.2 with 60% more starts, which moved a mean of six sites by 0.1. Most hardly moved, and a few by 1 eV or more. Those starts moved HSE06's vertical levels by 0.4 eV, and formation energies in both HSE06 and r²SCAN by 0.2, apart from two sites in Si₃N₄. Where we compared them, HSE06's gaps of such cells lay from about 1.5 eV under measured ones (SiO₂ and AlN) to about 1 over (Nb₂O₅), so whether a level near an edge is in a real film's gap isn't settled.", "check_against_measurements": "In HSE06, eleven vertical levels in amorphous oxides were 0.9 eV from measured absorption, photoemission and detrapping energies (root mean square), which misses our bar of 0.6, though an absorption also has the attraction that these leave out. The error in a change was 1.2 eV, against 2.1 for predicting none. HSE06's thermodynamic levels in two silicate glasses failed against redox potentials in melts: under 80% of pairs were in order, and changes were worse than predicting none. A melt compensates each charge and these cells don't, and the errors follow the defect's charge, by about 1 eV for each unit.", "definitions": "A level is the Fermi level at which two relaxed charges are equal in energy, whatever barrier lies between them. A vertical level keeps the atoms of its first charge, and has no attraction between electron and hole. Each method's edges are its own highest filled and lowest empty levels of the same cell with nothing added. They can be tail states, and they and the film's own traps can lie on the miscoordinated atoms that a fast quench leaves. U is the level at which a charge gains an electron less that at which it loses one. A carrier counts as spread if under about half of it lies in a sphere of 15 atoms' volume. So small a cell can't hold a shallow, hydrogen-like state. A state with no unpaired electron is spin-restricted. Each method has its own state of each charge, which is the lowest that it found, except that one with a spread carrier has to be 0.7 eV lower to count. Charges that weren't tried can be lower, as the film itself can trap further carriers. A bond is any contact within 0.45 Å of the covalent radii's sum that no third atom bridges at over 80°. An atom's spin or share is that in its Voronoi cell.", "charges_tried": ["+2", "+1", "0"], "site": "4 of 6", "the_host_cells_atoms_by_number_of_bonds_in_r2scan": {"O": {"3": 13, "4": 43, "5": 7}, "Sc": {"5": 8, "6": 32, "7": 2}}, "structure_before_relaxing_made_from_the_r2scan_host": {"lattice_angstrom": [[11.027, -0.122, -0.189], [-0.12, 10.62, 0.17], [-0.19, 0.171, 10.776]], "positions_angstrom": {"O1": [2.89, 3.08, 10.77], "O2": [1.71, 7.63, 6.31], "O3": [9.1, 9.19, 2.52], "O4": [2.95, 7.36, 9.34], "O5": [10.65, 0.15, 7.75], "O6": [8.34, 1.77, 1.38], "O7": [5.42, 10.42, 2.35], "O8": [5.38, 1.63, 0.07], "O9": [8.6, 3.64, 9.01], "O10": [4.48, 5.34, 0.27], "O11": [9.45, 4.36, 0.92], "O12": [4.14, 10.11, 10.25], "O13": [6.62, 3.95, 1.01], "O14": [6.63, 7.41, 5.62], "O15": [5.94, 8.07, 9.3], "O16": [0.76, 5.6, 4.47], "O17": [7.19, 2.51, 3.78], "O18": [2.58, 1.16, 2.16], "O19": [5.64, 10.41, 7.6], "O20": [5.43, 2.51, 8.28], "O21": [4.78, 2.36, 5.37], "O22": [0.58, 3.05, 1.67], "O23": [3.97, 7.84, 4.57], "O24": [7.42, 6.65, 0.58], "O25": [2.36, 10.09, 7.26], "O26": [10.72, 2.45, 6.21], "O27": [9.4, 1.03, 9.89], "O28": [2.3, 2.55, 6.88], "O29": [0.96, 5.65, 10.34], "O30": [1.84, 0.39, 9.85], "O31": [2.12, 5.39, 2.17], "O32": [0.4, 8.61, 9.09], "O33": [4.26, 7.55, 1.46], "O34": [9.73, 8.74, -0.01], "O35": [9.16, 7.34, 4.22], "O36": [3.1, 5.13, 5.84], "O37": [6.96, 10.06, 10.73], "O38": [10.52, 9.24, 5.62], "O39": [3.54, 4.68, 8.58], "O40": [1.35, 8.22, 3.77], "O41": [11.09, 0.06, 1.25], "O42": [9.83, 6.76, 6.66], "O43": [10.41, 6.72, 1.72], "O44": [6.25, 4.98, 9.05], "O45": [6.51, 7.95, 2.59], "O46": [0.88, 5.03, 7.56], "O47": [1.72, 0.42, 4.64], "O48": [4.54, 7.12, 7.3], "O49": [4.6, 2.7, 2.71], "O50": [0.0, 3.03, 9.31], "O51": [5.93, 4.58, 6.08], "O52": [9.88, 0.93, 3.95], "O53": [4.34, 10.42, 4.97], "O54": [9.8, 3.81, 3.63], "O55": [8.12, 8.81, 7.96], "O56": [1.45, 8.19, 0.75], "O57": [7.37, 5.39, 3.35], "O58": [1.94, 3.0, 3.96], "O59": [8.65, 4.44, 6.41], "O60": [4.61, 5.44, 3.57], "O61": [9.11, 6.43, 9.35], "O62": [7.87, 1.87, 6.7], "O63": [7.07, 10.08, 5.03], "Sc64": [2.46, 9.35, 9.08], "Sc65": [-0.14, 10.44, 10.15], "Sc66": [5.54, 8.98, 0.95], "Sc67": [8.99, 9.73, 4.45], "Sc68": [4.95, 6.31, 5.55], "Sc69": [5.68, 6.03, 1.89], "Sc70": [2.48, 6.34, 7.51], "Sc71": [3.37, 0.88, 0.34], "Sc72": [5.64, 3.76, 4.16], "Sc73": [2.7, 3.39, 2.0], "Sc74": [1.22, 3.93, 5.71], "Sc75": [6.25, 1.68, 1.88], "Sc76": [0.05, 4.94, 2.54], "Sc77": [2.6, 6.38, 3.9], "Sc78": [10.13, 2.63, 0.06], "Sc79": [8.93, -0.09, 0.85], "Sc80": [6.15, 0.87, 5.85], "Sc81": [5.58, 9.08, 4.0], "Sc82": [7.86, 8.22, 9.87], "Sc83": [9.63, 1.86, 7.99], "Sc84": [1.66, 4.04, 9.36], "Sc85": [8.2, 3.71, 2.39], "Sc86": [0.03, 7.37, 5.23], "Sc87": [7.08, 3.67, 7.59], "Sc88": [2.77, 6.6, 0.54], "Sc89": [10.04, 8.7, 7.46], "Sc90": [0.25, 8.77, 2.19], "Sc91": [6.23, 8.53, 7.34], "Sc92": [-0.27, 7.25, 10.59], "Sc93": [9.09, 2.5, 4.99], "Sc94": [2.58, 9.24, 5.36], "Sc95": [3.46, 1.41, 4.06], "Sc96": [4.05, 3.46, 6.97], "Sc97": [4.89, 3.71, 10.18], "Sc98": [5.78, 0.57, 9.27], "Sc99": [9.92, 5.15, 7.85], "Sc100": [8.43, 7.24, 2.36], "Sc101": [8.11, 6.07, 5.29], "Sc102": [7.8, 5.11, 10.37], "Sc103": [4.82, 6.47, 9.22], "Sc104": [1.11, 0.87, 6.58], "Sc105": [0.62, 1.41, 3.02]}}, "gap_in_hse06_ev": 5.51, "gap_in_r2scan_ev": 4.25, "levels": [{"charges": "+2/+1", "above_valence_edge_in_hse06_ev": 1.85, "below_conduction_edge_in_hse06_ev": 3.67, "above_valence_edge_in_r2scan_ev": 0.89}, {"charges": "+1/0", "above_valence_edge_in_hse06_ev": 0.85, "below_conduction_edge_in_hse06_ev": 4.67, "above_valence_edge_in_r2scan_ev": 0.18}, {"charges": "+2/0", "above_valence_edge_in_hse06_ev": 1.35, "below_conduction_edge_in_hse06_ev": 4.17, "above_valence_edge_in_r2scan_ev": 0.53}], "vertical_levels": [{"from_charge": "+1", "to_charge": "0", "above_valence_edge_in_hse06_ev": 2.69, "below_conduction_edge_in_hse06_ev": 2.82}], "u_by_charge_in_hse06_ev": {"+1": -1.0}, "states_in_hse06": [{"charge": "+2", "unpaired_electrons": 0, "carriers": "bound", "lowest_of_the_charges_tried_at_fermi_levels": "below 1.35 eV", "correction_included_in_hse06_ev": 0.26, "new_bonds_between_anions": ["O33–O45 at 1.46 Å"], "trapped_pairs": [{"what": "two holes, in a new bond", "mainly_on": [{"atom": "O33", "bonds": "O at 1.46, Sc at 2.19, Sc at 2.27 Å"}, {"atom": "O45", "bonds": "O at 1.46, Sc at 2.04, Sc at 2.10, Sc at 2.19 Å"}]}], "other_minima": [{"uncorrected_energy_over_this_in_hse06_ev": 0.28, "unpaired_electrons": 0}], "unpaired_electrons_tried_in_either_method": [0], "starts": {"HSE06": 2, "r²SCAN": 18}, "largest_force_ev_per_angstrom": 0.038, "relaxed_positions_of_atoms_that_moved_over_0.15_angstrom": {"O3": [7.84, 9.11, 2.45], "O10": [4.58, 5.47, 0.29], "O14": [6.79, 7.3, 5.6], "O18": [2.41, 1.04, 2.16], "O21": [4.62, 2.21, 5.43], "O22": [0.45, 2.93, 1.83], "O25": [2.39, 10.13, 7.4], "O26": [10.67, 2.58, 6.34], "O27": [9.51, 0.99, 10.09], "O28": [2.21, 2.66, 7.15], "O30": [1.71, 0.27, 10.07], "O33": [4.04, 7.87, 1.68], "O34": [9.7, 8.71, 0.17], "O35": [9.37, 7.52, 3.98], "O37": [6.94, 10.18, 10.56], "O40": [1.58, 8.15, 3.83], "O41": [10.62, -0.44, 2.17], "O42": [9.85, 6.78, 6.51], "O43": [10.6, 6.72, 1.71], "O45": [5.38, 7.71, 2.21], "O47": [1.77, 0.36, 4.8], "O51": [5.78, 4.43, 6.13], "O52": [9.78, 1.08, 4.14], "O54": [9.71, 3.98, 3.75], "O56": [1.6, 8.1, 0.63], "O57": [7.57, 5.65, 3.12], "O58": [1.89, 2.91, 4.07], "O59": [8.54, 4.54, 6.37], "Sc65": [-0.25, 10.33, 10.03], "Sc66": [5.57, 9.1, 0.74], "Sc67": [9.01, 9.77, 4.2], "Sc69": [5.86, 5.69, 1.86], "Sc72": [5.44, 3.6, 4.25], "Sc73": [2.53, 3.25, 2.03], "Sc79": [8.8, -0.16, 0.93], "Sc81": [5.62, 9.14, 3.85], "Sc84": [1.66, 3.95, 9.23], "Sc88": [2.77, 6.42, 0.49], "Sc90": [0.6, 8.64, 2.22], "Sc93": [9.04, 2.63, 5.13], "Sc94": [2.72, 9.2, 5.5], "Sc98": [5.72, 0.65, 9.16], "Sc100": [8.63, 7.25, 2.15], "Sc101": [8.33, 6.16, 5.1], "Sc104": [1.2, 0.91, 6.71], "Sc105": [0.5, 1.3, 3.29]}}, {"charge": "+1", "unpaired_electrons": 1, "carriers": "bound", "correction_included_in_hse06_ev": 0.09, "atoms_with_most_spin": [{"atom": "O25", "spin": 0.81, "bonds": "Sc at 2.13, Sc at 2.17, Sc at 2.35 Å"}, {"atom": "O2", "spin": 0.18, "bonds": "Sc at 1.97, Sc at 2.07, Sc at 2.07 Å"}], "other_minima": [{"uncorrected_energy_over_this_in_hse06_ev": 0.05, "unpaired_electrons": 1}, {"uncorrected_energy_over_this_in_hse06_ev": 0.22, "unpaired_electrons": 1}, {"uncorrected_energy_over_this_in_hse06_ev": 2.99, "unpaired_electrons": 1}], "unpaired_electrons_tried_in_either_method": [1], "starts": {"HSE06": 7, "r²SCAN": 10}, "largest_force_ev_per_angstrom": 0.011, "relaxed_positions_of_atoms_that_moved_over_0.15_angstrom": {"O2": [1.71, 7.8, 6.42], "O25": [2.19, 9.98, 7.19], "O28": [2.31, 2.44, 6.63], "O47": [1.73, 0.34, 4.5], "O52": [10.08, 0.93, 4.22], "Sc94": [2.61, 9.22, 5.21], "Sc104": [0.61, 0.76, 6.19]}}, {"charge": "0", "unpaired_electrons": 0, "lowest_of_the_charges_tried_at_fermi_levels": "above 1.35 eV", "unpaired_electrons_tried_in_either_method": [0], "starts": {"HSE06": 2, "r²SCAN": 4}, "largest_force_ev_per_angstrom": 0.024}]}